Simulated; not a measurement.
{"material": "amorphous Zn₆₀In₄₀ oxide", "family": "amorphous oxide semiconductors", "design": {"base": "Zn", "second": "In", "second_percent": 40, "third": null, "third_percent": 0, "fourth": null, "fourth_percent": 0}, "nominal_atomic_percent": {"In": 18.18, "O": 54.55, "Zn": 27.27}, "method": "One cell of this glass, which learned potentials quenched from the melt and DFT then relaxed. One cell's values scatter about the glass's. Springs kept the hot anions from pairing. So fast a quench leaves more disorder than a real glass has, and the composition may really crystallise or unmix. VASP then calculated the cells in r²SCAN+rVV10 at one k-point, without spin. A cell counts as relaxed if no force is over 0.15 eV/Å. A learned potential proposes how the ions follow a strain or a field, and directions in which it slides are pinned. That can leave one cell's modulus a fifth too high. The moduli are Voigt's averages, an upper bound. Neighbours are counted within 1.32 times the cation's usual distance to its three nearest anions, and their means are over the cations. The mean bond length averages each kind of bond's median. The formation energy is from the elements' crystals and molecules, whose runs had their own cutoff and k-meshes, with no correction. The electrons' responses are plain r²SCAN's. The spectrum is of independent electrons on a finer mesh, with the empty bands raised by HSE06's shift. Tauc's line is fitted where α is 30,000 to 200,000 per cm, and no gap is given where it ends well below the cells' lowest transitions. The index is at 633 nm, from ε∞ in a finite field, with that spectrum's dispersion.", "check_against_measurements": {"summary": "Against measurements on dense films and bulk glasses of oxides and oxynitrides, this method's mean error, and its root-mean-square error in a change, were: density 1% low and 5% (45 cases); Young's modulus 18% low and 21% (29 cases); index 1% high and 3% (34 cases); dielectric constant κ 3% low and 37% (76 cases); Tauc gap 13% low and 23% (31 cases, and 1 with no value). Over amorphous materials of all sorts, they were 1% high and 2% for 50 bond lengths, and 1% high and 13% for 53 coordination numbers. No formation energy or thermal conductivity was compared.", "properties": {"density": {"bar": "met", "least_change_taken_as_resolved": "12%"}, "Young's modulus": {"bar": "missed, with an error in a change of 21% (23% among films), against a bar of 11% and 64% for predicting no change", "least_change_taken_as_resolved": "26%"}, "refractive index": {"bar": "missed, with an error in a change of 4.1% among films, against a bar of 3.5% and 19% for predicting no change", "least_change_taken_as_resolved": "7%"}, "dielectric constant κ": {"bar": "missed, with an error in a change of 37% (45% among films), against a bar of 15% and 90% for predicting no change", "least_change_taken_as_resolved": "57%"}, "mean bond length": {"bar": "missed, with an error in a change of 2.7% among films, against a bar of 2% and 22% for predicting no change", "least_change_taken_as_resolved": "4%"}, "mean coordination number": {"bar": "missed, with an error in a change of 13% (15% among films), against a bar of 10% and 69% for predicting no change", "least_change_taken_as_resolved": "17%"}}}, "atoms_in_the_cell": {"In": 18, "O": 54, "Zn": 27}, "density_g_per_cm3": 6.28, "youngs_modulus_gpa": 93.772, "mean_coordination": 4.733, "mean_bond_length_angstrom": 2.059, "formation_energy_ev_per_atom": -1.652, "bulk_modulus_gpa": 113.927, "shear_modulus_gpa": 34.404, "failures": [], "structure_from_the_learned_potential": {"cubic_cell_side_angstrom": 10.833, "positions_angstrom": {"In": [[7.34, 1.21, 0.308], [5.87, 0.282, 7.02], [7.465, 2.524, 5.472], [2.193, 0.505, 8.274], [1.432, 0.543, 2.462], [0.686, 2.449, 5.396], [6.969, 7.8, 2.382], [5.197, 8.015, 5.179], [0.166, 8.44, 8.254], [6.116, 4.35, 0.568], [8.015, 6.982, 10.396], [9.446, 1.713, 7.869], [6.998, 5.13, 4.332], [3.952, 2.936, 3.463], [7.914, 6.982, 7.205], [9.331, 2.73, 2.35], [3.235, 8.452, 7.315], [2.583, 5.74, 6.193]], "O": [[8.421, 6.512, 3.43], [0.727, 4.591, 5.688], [10.742, 10.246, 1.475], [9.425, 10.495, 7.189], [7.743, 4.933, 6.296], [1.734, 6.994, 7.891], [3.254, 4.266, 7.536], [4.623, 6.846, 7.004], [0.696, 10.354, 9.463], [5.662, 3.904, 9.393], [5.811, 9.205, 3.406], [9.738, 9.389, 4.434], [9.3, 3.812, 8.464], [0.859, 2.029, 7.571], [4.419, 9.832, 6.038], [0.894, 7.833, 10.431], [7.94, 0.701, 2.265], [1.461, 9.692, 6.952], [3.427, 7.598, 2.118], [0.008, 4.265, 2.454], [7.163, 2.067, 7.529], [4.545, 0.868, 3.198], [9.433, 5.703, 0.302], [7.847, 3.405, 3.612], [6.438, 9.833, 8.494], [10.675, 1.421, 3.59], [6.412, 6.378, 0.863], [2.93, 7.575, 5.176], [5.646, 6.52, 3.764], [8.768, 0.671, 9.762], [4.709, 4.235, 2.011], [7.042, 0.46, 5.225], [9.904, 6.888, 6.494], [1.937, 10.001, 3.962], [2.953, 4.837, 4.117], [7.816, 3.189, 0.683], [1.121, 4.473, 10.128], [7.207, 8.285, 5.823], [4.165, 1.386, 7.518], [5.56, 8.944, 0.667], [2.455, 2.333, 1.936], [5.452, 3.356, 5.061], [0.4, 6.985, 3.272], [9.522, 2.668, 5.955], [9.002, 8.107, 8.865], [2.709, 1.965, 5.055], [5.358, 1.056, 10.621], [2.774, 1.973, 9.781], [3.778, 6.203, 10.021], [2.859, 10.409, 1.146], [8.557, 8.378, 1.105], [3.423, 9.649, 9.072], [10.468, 2.364, 0.547], [6.995, 6.061, 8.795]], "Zn": [[1.88, 6.236, 9.801], [4.011, 5.893, 2.842], [9.814, 4.732, 6.636], [9.439, 10.501, 2.896], [1.062, 5.145, 3.787], [9.786, 7.371, 4.618], [3.595, 1.346, 0.651], [2.062, 8.019, 3.471], [2.087, 9.36, 10.561], [10.44, 8.388, 0.869], [9.812, 5.945, 2.131], [4.575, 7.311, 0.406], [8.322, 9.873, 5.723], [0.532, 9.825, 5.328], [3.498, 0.129, 4.752], [8.313, 9.912, 8.728], [6.364, 0.282, 3.396], [4.868, 5.643, 8.542], [4.03, 2.955, 6.338], [4.639, 2.33, 9.164], [1.25, 3.512, 0.993], [7.322, 4.021, 8.253], [1.869, 3.421, 8.697], [9.921, 4.076, 10.266], [4.306, 9.494, 2.114], [10.522, 0.578, 10.683], [5.181, 9.94, 9.923]]}}, "structure_relaxed_by_dft": {"cubic_cell_side_angstrom": 10.748, "positions_angstrom": {"In": [[7.397, 1.391, 0.262], [5.832, 0.276, 6.942], [7.468, 2.499, 5.466], [2.173, 0.498, 8.223], [1.318, 0.515, 2.333], [0.791, 2.55, 5.436], [6.855, 7.674, 2.489], [5.116, 7.999, 5.138], [0.152, 8.352, 8.106], [6.17, 4.353, 0.534], [7.845, 7.248, 10.369], [9.442, 1.799, 7.826], [6.749, 4.983, 4.328], [3.924, 2.939, 3.45], [7.782, 7.006, 7.16], [9.376, 2.367, 2.628], [3.126, 8.448, 7.18], [2.572, 5.711, 6.096]], "O": [[8.261, 6.35, 3.53], [0.724, 4.679, 5.565], [0.068, 9.735, 1.457], [9.359, 10.548, 7.006], [7.598, 4.956, 6.289], [1.727, 6.913, 7.779], [3.229, 4.273, 7.495], [4.576, 6.826, 6.94], [0.674, 10.185, 9.287], [5.674, 3.878, 9.312], [5.707, 9.171, 3.357], [9.604, 9.273, 4.269], [9.223, 3.905, 8.396], [0.88, 2.077, 7.559], [4.364, 9.811, 5.971], [0.894, 7.67, 10.286], [7.962, 0.672, 2.185], [1.389, 9.697, 6.77], [3.334, 7.534, 2.001], [10.655, 4.086, 2.437], [7.149, 2.034, 7.503], [4.54, 0.918, 3.079], [9.389, 6.025, 0.408], [7.815, 3.339, 3.567], [6.4, 9.761, 8.43], [0.013, 1.24, 3.938], [6.391, 6.353, 0.896], [2.893, 7.535, 5.082], [5.518, 6.486, 3.766], [8.792, 0.738, 9.663], [4.934, 4.212, 2.133], [6.955, 0.5, 5.131], [9.799, 6.909, 6.453], [1.955, 9.948, 3.85], [2.909, 4.814, 4.005], [8.039, 3.353, 0.584], [0.959, 4.396, 10.097], [7.107, 8.305, 5.768], [4.156, 1.365, 7.528], [5.541, 8.84, 0.576], [2.461, 2.364, 1.977], [5.442, 3.35, 5.07], [0.352, 6.948, 3.054], [9.492, 2.796, 5.924], [8.905, 8.142, 8.784], [2.787, 2.0, 5.083], [5.401, 1.119, 10.603], [2.753, 1.975, 9.767], [3.758, 5.942, 10.036], [2.858, 10.347, 1.068], [8.446, 8.4, 1.327], [3.377, 9.554, 8.983], [10.664, 1.729, 1.054], [6.91, 6.139, 8.815]], "Zn": [[1.888, 6.139, 9.698], [3.958, 5.862, 2.721], [9.72, 4.807, 6.544], [9.157, 9.849, 2.459], [1.036, 5.142, 3.599], [9.733, 7.318, 4.535], [3.646, 1.375, 0.758], [2.003, 8.029, 3.404], [2.013, 9.216, 10.51], [10.551, 7.709, 1.15], [9.309, 5.449, 2.227], [4.526, 7.249, 0.324], [8.271, 9.847, 5.553], [0.405, 10.138, 5.134], [3.467, 0.153, 4.635], [8.275, 9.956, 8.541], [6.337, 0.31, 3.286], [4.839, 5.639, 8.471], [4.046, 2.934, 6.369], [4.608, 2.333, 9.15], [1.15, 3.316, 0.929], [7.25, 4.051, 8.143], [1.886, 3.432, 8.691], [9.697, 4.45, 10.14], [4.252, 9.41, 2.036], [10.385, 0.186, 10.667], [5.11, 9.942, 9.834]]}}, "run_times": ["melt and quench on the learned potential PET-MAD-S 1.6, 6 runs (99 atoms): 2,056 to 3,878 s each on 16 vCPUs (AMD EPYC, Intel Xeon).", "r²SCAN+rVV10 relaxation in VASP, 6 runs (99 atoms): 710 to 2,704 s each on 16 vCPUs (AMD EPYC, Intel Xeon).", "r²SCAN response to a field in VASP, 4 runs (99 atoms): 1,694 to 2,965 s each on 16 vCPUs (AMD EPYC, Intel Xeon).", "r²SCAN+rVV10 force constants in VASP, 4 runs (99 atoms): 1,509 to 2,227 s each on 16 vCPUs (AMD EPYC, Intel Xeon).", "r²SCAN+rVV10 elastic constants in VASP, 6 runs (99 atoms): 1,899 to 3,127 s each on 16 vCPUs (AMD EPYC, Intel Xeon).", "HSE06 levels in VASP, 4 runs (99 atoms): 244 to 322 s each on 16 vCPUs (AMD EPYC, Intel Xeon).", "r²SCAN optical spectrum in VASP, 4 runs (99 atoms): 1,388 to 2,127 s each on 16 vCPUs (AMD EPYC, Intel Xeon).", "r²SCAN response to a field in VASP (again, by damped steps, as the Born charges had missed their sum rule) (99 atoms): 6,464 s on 16 vCPUs (AMD EPYC)."]}